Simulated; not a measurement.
{"formula": "Ni6InSb", "space_group": "Pmm2", "property": "Mössbauer parameters", "of": {"nucleus": "121Sb"}, "method": {"name": "r²SCAN", "program": "dft", "known_error": "In our tests its isomer shifts missed 16 measured ones by 0.5 mm/s on average, and its quadrupole couplings missed 83 measured ones of various elements, three of them Sb's, by 10% in the median."}, "notes": ["The parameters are for atoms at rest. Velocities are for the γ ray of 37.13 keV. The coupling is eQVzz, for the ground level's tabulated quadrupole moment Q of −543 mb (Stone, IAEA, INDC(NDS)-0833, 2021).", "The isomer shift is against InSb, from the density at the nucleus by a straight line that is fitted to the measured shifts of 16 sites. In our tests that line put InSb itself at +0.47 mm/s, and not at zero. How well it ranks similar crystals hasn't been tested.", "Spin–orbit coupling is left out, which can move the gradients at and beside In and Sb. In our tests it moved some heavy elements' by next to nothing, and Bi's in Bi₂Se₃ by over half.", "Where the asymmetry is near 1, the signs and Vzz's axis say little."], "caution": "The crystal's structure or ground state is in some doubt; see the notes after the results.", "structure": {"cell": {"a": 4.225, "b": 5.29, "c": 4.486}, "sites": [["Ni", "1a", 0, 0, 0], ["Ni", "1d", 0.5, 0.5, 0.3951], ["Ni", "2g", 0, 0.247, 0.5224], ["Ni", "2h", 0.5, 0.2432, 0.8621], ["In", "1b", 0, 0.5, 0.0204], ["Sb", "1c", 0.5, 0, 0.3627]], "relaxed_in": "r²SCAN", "starting_structure": "a calculated one, made by putting other elements into a structure from the Materials Project or the Crystallography Open Database and relaxing it with the learned potential PET-OMat"}, "values": {"sites": {"Sb": {"isomer_shift_mm_per_s": 3.56, "quadrupole_coupling_mm_per_s": -1.06, "Vzz_1e21_V_per_m2": 2.43, "asymmetry": 0.82, "Vzz_axis": "along b (towards a neighbouring Ni)"}}}, "ground_state": {"method": "r²SCAN", "program": "dft", "energy_above_hull_meV_per_atom": 40, "magnetic_order": "none"}, "notes_on_the_results": {"notes": ["By Löwdin's projections, Sb's valence shell holds 1.56 s and 3.64 p electrons, of which the p orbital along the axis of Vzz holds 1.19 electrons, and the two across it 1.23 each on average. These counts move charge from anions to cations, so they compare only between sites with like neighbours, and to about 0.03 electron. In our tests an imbalance of under 0.2 electron followed the gradient poorly. In a few test crystals an s electron was worth about −19 mm/s of shift, and a p electron +1.", "The remaining notes are on the crystal's structure and ground state.", "Another structure of this formula, one from Alexandria in space group P4/mmm, lies 5 meV per atom below the crystal."]}, "run_times": {"this_property": ["r²SCAN single point with electric field gradients, 2 runs (8 atoms): 36 s (1,872 k-points) and 61 s (3,718 k-points) on 16 vCPUs (AMD EPYC).", "r²SCAN single point (8 atoms, 882 k-points): 87 s on 4 vCPUs (AMD EPYC).", "Together these used 32 vCPU-minutes."]}}